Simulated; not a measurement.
{"formula": "C14H16CuN6S2", "space_group": "Cmc2_1", "property": "orbital make-up of the electronic states", "method": {"name": "r²SCAN+rVV10, with Löwdin's projections of the states", "program": "our DFT code", "known_error": "In our tests on 61 crystals, our DFT code and VASP agreed within 0.05 eV on a centre and 1 point on a share nine times in ten, but another choice of orbitals often changes a share by 10 to 60% of itself, and typically moves a centre by 0.1 eV, or by 0.3 for an early metal's d and 0.7 for a metal's p."}, "notes": ["Our DFT code projects the states on free atoms' orbitals, made orthogonal by Löwdin's method, and our own script averages over energy, so counts and shares are approximate.", "A shell's centre is the mean energy of the middle 80% of its filled states, over all its element's atoms, and its marks are the means around their 10% and 90% points. Its count includes its share of the bonds, so a formally empty shell has one too.", "Energies are from the valence-band top, and states are counted down to −12 eV. A shell may have gaps between its marks, so its centre is a mean and needn't be a level. Weight in a distant band can pull a mark far out, and the centre too.", "The shares of the highest filled and the lowest empty state are means over any states that are degenerate with them. Those within 0.3 eV can differ, since a flatter band nearby can outweigh that state.", "The rest of the states lies in shells that aren't named, such as most elements' outer s, or in no orbital, as between the atoms. Most metals' empty p shells aren't projected on, so their neighbours' counts and shares take in part of that weight.", "The remaining notes are on the crystal's structure and ground state.", "Without a U, the gap in r²SCAN+rVV10 of a compound with moments on an open d shell can be several times too narrow.", "r²SCAN+rVV10 can choose the wrong magnetic order, or give one to a crystal that really has none."], "caution": "Some of these results are doubtful; see the notes after them.", "values": {"filled_shells": {"Cu 3d": {"electrons_per_atom": 9.3, "centre_eV": -2.59, "lower_mark_eV": -5.1, "upper_mark_eV": -1.0}, "C 2p": {"electrons_per_atom": 2.7, "centre_eV": -5.38, "lower_mark_eV": -9.5, "upper_mark_eV": -1.9}, "N 2p": {"electrons_per_atom": 3.7, "centre_eV": -4.75, "lower_mark_eV": -9.3, "upper_mark_eV": -0.5}, "H 1s": {"electrons_per_atom": 0.7, "centre_eV": -6.19, "lower_mark_eV": -10.3, "upper_mark_eV": -3.5}, "S 3p": {"electrons_per_atom": 4.3, "centre_eV": -2.13, "lower_mark_eV": -6.0, "upper_mark_eV": -0.4}}, "shares_within_0.3_eV_of_the_valence_band_top_percent": {"S 3p": 36, "N 2p": 30, "Cu 3d": 21, "C 2p": 6, "H 1s": 1, "the rest": 6}, "shares_within_0.3_eV_of_the_conduction_band_bottom_percent": {"Cu 3d": 56, "N 2p": 19, "C 2p": 5, "S 3p": 4, "H 1s": 2, "the rest": 14}, "shares_of_the_highest_filled_state_percent": {"S 3p": 43, "N 2p": 29, "Cu 3d": 21, "C 2p": 4, "the rest": 2}, "shares_of_the_lowest_empty_state_percent": {"Cu 3d": 57, "N 2p": 18, "C 2p": 5, "S 3p": 4, "H 1s": 2, "the rest": 14}, "other_spins_edge_below_the_valence_band_top_eV": 0.07, "other_spins_edge_above_the_conduction_band_bottom_eV": 1.84, "top_and_bottom_have_opposite_spins": false}, "structure": {"cell": {"a": 17.821, "b": 14.154, "c": 6.515}, "sites": [["Cu", "4a", 0, 0.1286, 0.0018], ["C", "4a", 0, 0.0816, 0.4944], ["C", "4a", 0, 0.3297, 0.8147], ["C", "8b", 0.12, 0.3597, 0.2045], ["C", "8b", 0.1449, 0.1603, 0.8036], ["C", "8b", 0.157, 0.0864, 0.1169], ["C", "8b", 0.2211, 0.1578, 0.7696], ["C", "8b", 0.2337, 0.083, 0.0989], ["C", "8b", 0.2314, 0.3826, 0.419], ["N", "4a", 0, -0.006, 0.0701], ["N", "4a", 0, 0.258, 0.9049], ["N", "8b", 0.1121, 0.1244, 0.9722], ["N", "8b", 0.1571, 0.3905, 0.3899], ["H", "8b", 0.0605, 0.3737, 0.2212], ["H", "8b", 0.1078, 0.1917, 0.6909], ["H", "8b", 0.1275, 0.2842, 0.1771], ["H", "8b", 0.1238, 0.413, 0.5064], ["H", "8b", 0.1289, 0.0577, 0.2508], ["H", "8b", 0.1404, 0.3988, 0.0702], ["H", "8b", 0.2329, 0.4482, 0.7204], ["H", "8b", 0.2432, 0.1868, 0.6283], ["S", "4a", 0, 0.186, 0.3944], ["S", "4a", 0, 0.4294, 0.6918]], "relaxed_in": "r²SCAN+rVV10", "starting_structure": "a measured one from the Crystallography Open Database"}, "ground_state": {"method": "r²SCAN+rVV10", "program": "our DFT code", "energy_above_hull_meV_per_atom": 197, "magnetic_order": "ferromagnetic", "kind_of_order_is_decided_in_this_method": false}, "notes_on_the_results": {"notes": ["What a shell has below the lowest energy that is counted, as in the 2s bands of N, O and F, is left out, so its count can be short. That limit may run through a band here, so the marks and centres of H 1s may depend on it.", "The remaining notes are on the crystal's structure and ground state.", "The magnetic order is undecided, since the lowest states are too close to rank with confidence."]}, "run_times": {"this_property": ["Our DFT code, r²SCAN+rVV10 single point with density of states (78 atoms, 36 k-points, 225-point k-mesh for the density of states, spin-polarised): 6.8 min on 16 vCPUs (AMD EPYC)."]}}